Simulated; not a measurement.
{"formula": "LiTl2EuCl6", "space_group": "P2_1/c", "property": "relaxed structure and formation energy", "method": {"name": "r²SCAN+rVV10", "program": "our DFT code"}, "notes": ["DFT took every step of the relaxation. No distortion of lower symmetry was looked for, except any that an order of spins or orbitals brings, so the crystal may be unstable against one.", "The values with spin–orbit coupling rest on a further run, with no atom moved and the spins started along c. All the others leave it out. In our tests on six compounds, our DFT code and VASP differed by 0.01 eV per atom on average in the coupling's effect on the formation energy.", "The hull is built from a list of measured and predicted phases of these elements, in the same method. Most of those were relaxed by a learned potential and then loosely by DFT, which in a few left the potential's cell as it was.", "Without spin–orbit coupling, which lowers free atoms of Tl, Pb, Bi and Po, the cohesive energy is too high.", "A label such as Cl1 counts that element's sites, in the structure's order.", "r²SCAN puts Eu's filled 4f levels too high, which narrows the gap of a compound of divalent Eu or closes it, and its volume can be 5% too small. It also binds trivalent Eu too weakly, by about 0.6 eV for each Eu atom beyond its usual error, in our test against measurement.", "Its gap is called direct or indirect in the zone of the magnetic cell, which is twice as large as the crystal's primitive cell and folds its bands.", "Beside the open 4f shell of trivalent Ce, Eu or Yb, the gap in r²SCAN+rVV10 usually opens at the 4f levels, and was 4 to 8 times too narrow in our tests on five oxides.", "r²SCAN+rVV10 can choose the wrong magnetic order, or give one to a crystal that really has none."], "caution": "Some of these results are doubtful; see the notes after them.", "values": {"formation_energy_eV_per_atom": -1.861, "energy_above_hull_meV_per_atom": 52, "cohesive_energy_eV_per_atom": 3.52, "band_gap_eV": 0.2, "gap_is_direct": false, "least_direct_gap_eV": 0.22, "density_g_per_cm3": 4.87, "volume_Å3_per_atom": 26.61, "magnetic_order": "antiferromagnetic", "kind_of_order_is_decided_in_this_method": false, "net_moment_μB_per_formula_unit": 0.0, "formation_energy_with_spin_orbit_eV_per_atom": -1.83, "band_gap_with_spin_orbit_eV": 0.2, "dimensions_of_bonding": 3, "is_polar": false, "nearest_neighbours_Å": {"Li–Cl": 2.54, "Eu–Cl": 2.68, "Tl–Cl": 3.17}, "neighbours": {"Li": "6 Cl (2 at 2.54 and 4 at 2.56 Å) [LiCl₆ octahedron]", "Tl": "8 Cl at 3.17 to 3.57 Å [2 more Cl at 4.07 to 4.10 Å]", "Eu": "6 Cl (4 at 2.68 and 2 at 2.69 Å) [EuCl₆ octahedron]", "Cl1": "1 Li at 2.56 Å, 1 Eu at 2.69 Å and 3 Tl (1 at 3.17, 1 at 3.42 and 1 at 3.50 Å)", "Cl2": "1 Li at 2.56 Å, 1 Eu at 2.68 Å and 3 Tl (1 at 3.19, 1 at 3.41 and 1 at 3.57 Å)", "Cl3": "1 Li at 2.54 Å, 1 Eu at 2.68 Å and 2 Tl at 3.18 and 3.26 Å"}, "lowest_mixture_of_other_formulas": [{"formula": "TlEu2Cl6", "space_group": "P-6", "share_of_atoms": 0.45, "formation_energy_eV_per_atom": -2.4, "structure_is_by_analogy": true}, {"formula": "Tl2Cl3", "space_group": "Pnma", "share_of_atoms": 0.25, "formation_energy_eV_per_atom": -1.147, "structure_is_from": "the Materials Project"}, {"formula": "LiCl", "space_group": "Fm-3m", "share_of_atoms": 0.2, "formation_energy_eV_per_atom": -2.126, "structure_is_from": "the Materials Project"}, {"formula": "TlCl", "space_group": "Pm-3m", "share_of_atoms": 0.1, "formation_energy_eV_per_atom": -1.214, "structure_is_from": "the Materials Project"}], "energy_above_that_mixture_meV_per_atom": 52}, "structure": {"cell": {"a": 7.194, "b": 7.239, "c": 12.465, "beta": 124.94}, "sites": [["Li", "2a", 0, 0, 0], ["Tl", "4e", 0.2334, 0.0551, 0.7459], ["Eu", "2d", 0.5, 0, 0.5], ["Cl", "4e", 0.1599, 0.2094, 0.4644], ["Cl", "4e", 0.2495, 0.6996, 0.4604], ["Cl", "4e", 0.3182, 0.0039, 0.2427]], "relaxed_in": "r²SCAN+rVV10", "before_relaxation": {"source": "a guess, made by putting other elements into another crystal's structure, and relaxing or resizing it with learned potentials", "space_group": "P-1", "cell": {"a": 7.288, "b": 7.316, "c": 10.207, "alpha": 90.07, "beta": 90.04, "gamma": 91.74}, "sites": [["Li", "1a", 0, 0, 0], ["Li", "1h", 0.5, 0.5, 0.5], ["Tl", "2i", 0.0028, 0.4964, 0.2684], ["Tl", "2i", 0.4938, 0.0015, 0.7626], ["Eu", "1b", 0, 0, 0.5], ["Eu", "1e", 0.5, 0.5, 0], ["Cl", "2i", 0.0502, 0.0558, 0.2418], ["Cl", "2i", 0.2118, 0.2747, 0.9472], ["Cl", "2i", 0.2408, 0.7275, 0.4991], ["Cl", "2i", 0.2679, 0.2493, 0.5532], ["Cl", "2i", 0.281, 0.7911, 0.0012], ["Cl", "2i", 0.4473, 0.4459, 0.2574]]}}, "notes_on_the_results": {"notes": ["The crystal's relaxation began in space group P-1 with 20 atoms in the primitive cell, and ended within 0.03 Å of the higher symmetry of space group P2_1/c.", "Through its 6 Cl, Li shares faces with 2 Tl, edges with 4 Tl, and corners with 2 Tl and 6 Eu. Through its 8 Cl, Tl shares faces with 1 Li and 1 Eu, edges with 2 Li, 4 Tl and 2 Eu, and corners with 1 Li, 6 Tl and 1 Eu. Through its 6 Cl, Eu shares faces with 2 Tl, edges with 4 Tl, and corners with 6 Li and 2 Tl.", "The formation energy is relative to bcc Li, hcp Tl, distorted bcc Eu (antiferromagnetic in r²SCAN+rVV10) and Cl₂ molecules.", "Another structure of this formula, one built by analogy with a form of LiTl₂YCl₆, in space group P-1, lies 5 meV per atom above the crystal, which counts as a tie, and has nearly the same volume.", "Its Eu has a moment of about 6 μB, which marks it as trivalent, or nearly so. The real trivalent ion has no moment in its ground state, since its orbital moment, which is left out here, cancels its spin. r²SCAN+rVV10 also puts its one empty majority-spin 4f level at or just above the Fermi level, which closes any real gap or makes it far too narrow.", "The magnetic order is undecided, since the lowest states are too close to rank with confidence. The spins lie 7.2 Å or more apart and hardly couple, so they would be paramagnetic at all but the lowest temperatures.", "The gap depends on the order: in r²SCAN+rVV10 and on the same k-points, another state, with a net moment of 6.0 μB per formula unit, has a gap that is 0.06 eV narrower.", "Spin–orbit coupling changes the gap by at most a third, and on average narrows the direct gaps by under a third of the least one, so the bands are taken not to be inverted by it. Its band edges weren't searched for again with spin–orbit coupling, so its gap with that may be too wide."], "on_the_method": {"known_error": "On compounds with a large volume per atom in our tests, it missed measured formation enthalpies by 0.06 eV per atom and volumes by 1.7% on average. Its competing phases and elements may have used any of our builds. Put on one zero, their energies agreed within 0.13 meV per atom in nine of ten, but about one magnetic run in fifty ended in another state."}}, "run_times": {"relaxation_and_ground_state": ["The learned potential PET-OMat, first guess at the structure, which DFT may not use (20 atoms): 11 s on 4 vCPUs (AMD EPYC).", "Our DFT code, r²SCAN+rVV10 single point, 28 runs (spin-polarised): from 12 s (20 atoms, 36 k-points, light settings) to 96 s (40 atoms, 18 k-points, light settings) on 16 vCPUs, summing to 16 min.", "Our DFT code, r²SCAN+rVV10 relaxation, 12 runs (spin-polarised): from 55 s (40 atoms, 36 k-points, 2 steps) to 6.2 min (20 atoms, 192 k-points, 5 steps) on 16 vCPUs (Intel Xeon), summing to 25 min.", "Our DFT code, r²SCAN+rVV10 relaxation, 3 runs (40 atoms, spin-polarised): from 20 min (16 k-points, 9 steps) to 35 min (36 k-points, 2 steps) on 32 vCPUs, summing to 89 min.", "Our DFT code, r²SCAN+rVV10 single point with band energies, 4 runs (40 atoms, spin-polarised): from 33 s (12 k-points, bands at 13 k-points) to 6.7 min (36 k-points, bands at 52 k-points) on 16 vCPUs (Intel Xeon), summing to 13 min.", "Our DFT code, r²SCAN+rVV10+SOC single point with band energies (40 atoms, 12 k-points, bands at 13 k-points): 5.5 min on 16 vCPUs (Intel Xeon).", "Together these used 64 vCPU-hours."]}}